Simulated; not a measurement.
{"formula": "Hf4GeAs", "space_group": "P4/mcc", "property": "orbital make-up of the electronic states", "method": {"name": "r²SCAN, with Löwdin's projections of the states", "program": "our DFT code", "known_error": "In our tests on 61 crystals, our DFT code and VASP agreed within 0.05 eV on a centre and 1 point on a share nine times in ten, but another choice of orbitals often changes a share by 10 to 60% of itself, and typically moves a centre by 0.1 eV, or by 0.3 for an early metal's d and 0.7 for a metal's p."}, "notes": ["Our DFT code projects the states on free atoms' orbitals, made orthogonal by Löwdin's method, and our own script averages over energy, so counts and shares are approximate.", "A shell's centre is the mean energy of the middle 80% of its filled states, over all its element's atoms, and its marks are the means around their 10% and 90% points. Its count includes its share of the bonds, so a formally empty shell has one too.", "Energies are from the Fermi level, and states are counted down to −17 eV. A shell may have gaps between its marks, so its centre is a mean and needn't be a level. Weight in a distant band can pull a mark far out, and the centre too.", "Densities of states are of both spins, and are converged to about 5%, except beside narrow peaks and in dips. Those at the Fermi level are averaged over about 0.1 eV, so beside a steep edge they take in its tail.", "The rest of the states lies in shells that aren't named, such as most elements' outer s, or in no orbital, as between the atoms. Most metals' empty p shells aren't projected on, so their neighbours' counts and shares take in part of that weight.", "These states are calculated without spin–orbit coupling, which would split Hf 5d."], "structure": {"cell": {"a": 6.53, "c": 5.368}, "sites": [["Hf", "8m", 0.1564, 0.3434, 0], ["Ge", "2a", 0, 0, 0.25], ["As", "2c", 0.5, 0.5, 0.25]], "relaxed_in": "r²SCAN", "starting_structure": "a calculated one from the Alexandria database"}, "values": {"filled_shells": {"Hf 5d": {"electrons_per_atom": 3.1, "centre_eV": -2.08, "lower_mark_eV": -6.1, "upper_mark_eV": -0.7}, "Ge 4s": {"electrons_per_atom": 1.2, "centre_eV": -9.51, "lower_mark_eV": -11.4, "upper_mark_eV": -4.9}, "Ge 4p": {"electrons_per_atom": 3.0, "centre_eV": -3.63, "lower_mark_eV": -7.1, "upper_mark_eV": -1.5}, "As 4s": {"electrons_per_atom": 1.5, "centre_eV": -12.51, "lower_mark_eV": -14.2, "upper_mark_eV": -7.4}, "As 4p": {"electrons_per_atom": 3.6, "centre_eV": -4.82, "lower_mark_eV": -7.5, "upper_mark_eV": -2.3}}, "states_at_the_fermi_level_per_eV_per_atom": 0.34, "mean_states_per_eV_per_atom_in_ranges_from_the_fermi_level": {"−1.5 to 0 eV": 0.72, "−0.3 to 0 eV": 0.26, "0 to 0.3 eV": 0.42, "0 to 1.5 eV": 0.54}, "shares_at_the_fermi_level_percent": {"Hf 5d": 82, "As 4p": 4, "Ge 4p": 4, "the rest": 10}, "states_at_the_fermi_level_per_eV_per_atom_of_its_element": {"Hf 5d": 0.42, "Ge 4s": 0.005, "Ge 4p": 0.072, "As 4s": 0.007, "As 4p": 0.083}}, "ground_state": {"method": "r²SCAN", "program": "our DFT code", "energy_above_hull_meV_per_atom": 19, "magnetic_order": "none"}, "notes_on_the_results": {"notes": ["Within 1.5 eV of the Fermi level the density of states, per eV and atom and averaged over about 0.1 eV, is highest (1.39) at −1.25 eV. It stays above half of that from −1.98 to −0.83 eV, which reaches beyond those 1.5 eV. Within 1.5 eV of the Fermi level it is lowest (0.24) at −0.20 eV."]}, "run_times": {"this_property": ["Our DFT code, r²SCAN single point with density of states (12 atoms, 252 k-points, 1,200-point k-mesh for the density of states): 35 s on 16 vCPUs (Intel Xeon)."]}}